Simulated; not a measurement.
{"formula": "CeRuPO", "space_group": "P4/nmm", "property": "magnetic ground state among collinear orders", "method": {"name": "r²SCAN", "program": "dft", "known_error": "On compounds of Ce, Yb and the actinides in our tests, it told rightly whether a magnet has a net moment or is an antiferromagnet in 29 of 41, and gave moments to 30 of 43 that have no magnetic order."}, "notes": ["The moments are spins alone, and a site's is that within a sphere whose radius is about 0.4 of its atom's shortest bond.", "The polarisation is averaged over about 0.1 eV.", "r²SCAN leaves the 4f electron of trivalent Ce at the Fermi level, which can make an insulator a metal. A partly filled 4f shell has several states in r²SCAN, and a calculation can end in one that is up to 0.1 eV per atom above the lowest.", "r²SCAN can give a metal moments that are too large, or that the real one lacks, and can choose the wrong order.", "The moment on Ce is the spin alone, without the orbital moment, which opposes the spin and is usually larger."], "caution": "Some of these results are doubtful; see the notes after them.", "structure": {"origin_choice": 2, "cell": {"a": 4.004, "c": 8.097}, "sites": [["Ce", "2c", 0.25, 0.25, 0.3502], ["Ru", "2a", 0.75, 0.25, 0], ["P", "2c", 0.25, 0.25, 0.8565], ["O", "2b", 0.75, 0.25, 0.5]], "relaxed_in": "r²SCAN", "starting_structure": "a calculated one from the Materials Project"}, "values": {"magnetic_order": "ferromagnetic", "kind_of_order_is_decided_in_this_method": true, "net_moment_μB_per_formula_unit": 0.72, "magnetisation_T": 0.13, "site_moments_μB": {"Ce": 0.65}, "spin_polarisation_at_fermi_level_percent": 74, "list_of_orders": [{"order": "parallel spins", "energy_meV_per_magnetic_atom": 0}, {"order": "spins opposed in all of the Ce–Ce pairs at 3.73 Å, none at 4.00 Å and none at 6.34 Å", "energy_meV_per_magnetic_atom": 7.6}, {"order": "spins opposed in 1/4 of the Ce–Ce pairs at 3.73 Å, 1/4 at 4.00 Å and 3/4 at 6.34 Å", "energy_meV_per_magnetic_atom": 10.1}, {"order": "spins opposed in none of the Ce–Ce pairs at 3.73 Å, none at 4.00 Å and all at 6.34 Å", "energy_meV_per_magnetic_atom": 11.2}]}, "measured": ["The measured magnetic order of its Ce atoms is ferromagnetic, at 2 K, by magnetisation measurements, on a single crystal (Krellner and Geibel, arXiv:0709.4144, 2007).", "The measured net moment is 0.43 μB per formula unit, the saturation moment along c, smaller than in the basal plane, at 2 K, by magnetisation measurements, on a single crystal (Krellner and Geibel, arXiv:0709.4144, 2007). In Ce the orbital moment opposes the spin and is often the larger, so the measured moment can't be compared with a calculated spin, and any nearness of the two is chance.", "A real order can be non-collinear, or repeat over a longer distance than any of the few arrangements that are calculated.", "A measured moment includes the orbital part, which a calculation without spin–orbit coupling leaves out.", "Measured: net moment 0.107 μB/atom (the saturation moment along c, smaller than in the basal plane, at 2 K, by magnetisation measurements, on a single crystal).", "Measured: saturation moment per atom 0.3 μB (tetragonal ZrCuSiAs type, single crystal, in a saturating field, in the basal plane, magnetization).", "Measured: saturation moment per atom 0.1075 μB (tetragonal ZrCuSiAs type, single crystal, along c, 2 K, SQUID magnetization)."], "ground_state": {"method": "r²SCAN", "program": "dft", "energy_above_hull_meV_per_atom": 0}, "notes_on_the_results": {"notes": ["By their coarse meshes of k-points, the list's energies can be several meV off.", "This is the lowest state found from eight collinear starts. The list's distances and energies, per Ce, are from rougher runs with fewer k-points, on the structure relaxed from parallel spins. With the full k-points, and relaxed only where that promised a gain, the best other state lies 8.1 meV per Ce higher. The list leaves out further states, from +12.4 up."]}}